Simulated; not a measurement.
{"formula": "GeS", "space_group": "Pnma", "property": "large polarons", "method": {"name": "r²SCAN+rVV10, by Fröhlich's model and Feynman's solution of it, from the band masses, the Born charges and the vibrations at Γ, with the response to a field in r²SCAN", "program": "dft", "known_error": "In our tests on six simple semiconductors and halides, the electrons' coupling lay within 20% of the value that follows from measurements in five (listed by Devreese, arXiv:cond-mat/0004497) and was half of it in CuCl (whose measured phonon we took from memory), and holes, edges of d or f bands and compounds of Pb, Bi or Po weren't tested."}, "notes": ["Masses are in electron masses, at the polar phonons' energy from each band edge, and α is the Fröhlich coupling. The model leaves out short-range forces, which can trap a carrier whatever its α.", "The remaining notes are on the crystal's structure and ground state.", "The gap in r²SCAN+rVV10 is typically 20 to 30% too narrow, by our tests."], "caution": "Some of these results are doubtful; see the notes after them.", "values": {"electron_frohlich_coupling": 0.509, "electron_polaron_binding_meV": 19, "electron_polaron_mass_m_e": 0.35, "hole_frohlich_coupling": 0.807, "hole_polaron_binding_meV": 30, "hole_polaron_mass_m_e": 1.3, "mean_longitudinal_polar_phonon_meV": 37}, "structure": {"cell": {"a": 10.574, "b": 3.604, "c": 4.424}, "sites": [["Ge", "4c", 0.1244, 0.25, 0.1302], ["S", "4c", 0.3476, 0.25, 0.9902]], "relaxed_in": "r²SCAN+rVV10", "starting_structure": "a measured one from the Crystallography Open Database"}, "ground_state": {"method": "r²SCAN+rVV10", "program": "dft", "energy_above_hull_meV_per_atom": 20, "magnetic_order": "none"}, "notes_on_the_results": {"notes": ["ε∞ is 10.64 and ε₀ is 18.0, and 1/ε∞ − 1/ε₀, as a mean over directions, is 0.0382. The longitudinal polar modes that screen most lie between 31 and 41 meV.", "Electrons, at Γ: the conductivity mass is 0.30, and α uses ⟨√m⟩² = 0.46. Summed over the polar modes, α is 0.51, and with a mean phonon of 36 meV the length √(ħ/2mω) is 15.1 Å. The polaron is bound by 18.7 meV, and its mass is 0.35. With the band's anisotropy, the coupling is taken to add to the polaron's mass as α = 0.76 would in a round band. By direction and band, the masses run from about 0.11 to 1.5 or more, so one mass stands for them only roughly. Another valley, 0.06 eV further from the gap, is left out.", "Holes, at Γ: the conductivity mass is 1.1, and α uses ⟨√m⟩² = 1.2. Summed over the polar modes, α is 0.81, and with a mean phonon of 37 meV the length √(ħ/2mω) is 9.4 Å. The polaron is bound by 29.8 meV, and its mass is 1.3. With the band's anisotropy, the coupling is taken to add to the polaron's mass as α = 0.89 would in a round band. By direction and band, the masses run from about 0.61 to 2.1 or more, so one mass stands for them only roughly.", "With so narrow a calculated gap, ε∞ and a light band's mass can be far off, and the polarons' values with them."]}, "run_times": {"this_property": ["r²SCAN+rVV10 finite-difference Γ-point phonons with their ground state (8 atoms, 120 k-points): 61 s on 16 vCPUs (Intel Xeon).", "r²SCAN DFPT permittivity and Born charges with their ground state (8 atoms, 120 k-points, 288-point k-mesh for the field's response in a reduced basis): 4.6 min on 16 vCPUs (Intel Xeon).", "r²SCAN+rVV10 single point with band energies, 4 runs (8 atoms, 60 k-points): from 7 s (bands at 17 k-points) to 11 s (bands at 30 k-points) on 4 vCPUs, summing to 38 s.", "Together these used 92 vCPU-minutes."]}}